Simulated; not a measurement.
{"material": "amorphous SiO₂ on monolayer WSe₂", "family": "amorphous insulators on monolayer channels", "design": {"channel": "WSe2", "host": "Si", "guest": null, "share": 0.3, "nitrogen": 0}, "what": "one periodic stack of amorphous SiO₂ and monolayer WSe₂, with two interfaces", "formula": "W12H8O96Se24Si46", "method": "A stack is periodic, with one perfect trigonal prismatic sheet of 12 formula units between the two faces of a film of the insulator. The film was melted and quenched alone by the learned potential PET-MAD, with every mass set to 25 u, and four hydrogens on each face, which extra anions balance (two H₂O in an oxide). Restraints kept it within 21 Å, the anions apart, and each hydrogen on an anion near its face. That potential, with D3's dispersion, laid the sheet on the film and set the stack's height. Then r²SCAN+rVV10 relaxed its atoms for up to about eight steps at Γ, and r²SCAN at one other k-point lined up the sheet and the film's middle by the potentials at their atoms. The insulator's edges are medians over 6 cells of the glass alone, which PET-MAD quenched and r²SCAN relaxed. They are from PBE0 with 1/ε∞ of exact exchange, in one snapshot of PET-MAD's zero-point and 300 K vibrations. The sheet is cut from the 2H crystal, as r²SCAN+rVV10 relaxes that. Its edges are the free sheet's in HSE06, each moved as spin–orbit coupling moves r²SCAN's. The code is our DFT code, but for the crystal, the spin–orbit shifts and the glass's ε∞, which are VASP's.", "check_against_measurements": {"summary": "This method failed its check, against 20 barriers for holes by photoemission on MoS₂ and WS₂ of one or more layers. A change of insulator was 1.31 eV off (root mean square), where 0.5 was allowed and predicting no change gives 1.28. The values were 1.0 eV off, and the worst, one each of TiO₂ and ZnO, 2.5 eV. Three changes of channel on silica were 0.95 eV off, against 0.57. Six conduction edges by internal photoemission were from 0.4 eV too low to 1.4 eV too high. These figures are from before hydrogen was tethered to the anions in the melt. The channel's gap, which the barrier for electrons subtracts, is unchecked, as are the density, the permittivity and the bonds.", "properties": {}}, "caveats": ["The barriers rest on the dipoles of the film's faces, which the potential and the assumed amount of hydrogen set, and the standard errors leave that out. The potential feels no long-range field, and nothing keeps a film unpolarised. So a stack's barriers are for the film's middle, between faces whose own can differ by 2 eV. An insulator that is grown on a sheet may meet it quite differently, and its screening of the sheet's gap isn't included.", "A stack has a gap if r²SCAN gives it over 0.3 eV at its one k-point. The others are averaged in, and the mean is unsound if they are the majority.", "By our own rule, a cell is partly crystallised if its cations' strongest Bragg peak is over half a perfect crystal's. Glassy ones have 0.15 to 0.4 of it, and some lie between.", "The hybrid's gaps of these glasses can miss those of real films by about 2 eV either way. Silica's is 9.9 eV against a measured 8.9 (Afanas'ev and Stesmans, 2000).", "The quick quench leaves defects in some films, such as molecules of water, or silicon with under four anions."], "against_photoemission": "In this design's estimate for four sheets, against channels of more than one layer, the insulator's conduction edge over the channel's valence edge is 0.70 eV below one group's measured value.", "this_stack": {"electron_barrier_ev": 1.308, "hole_barrier_ev": 6.759, "r2scan_gap_at_one_k_point_ev": 2.131}, "mean_of_all_stacks": {"electron_barrier_ev": 2.394, "hole_barrier_ev": 5.673, "percent_with_a_gap": 93.75}, "partly_crystallised": false, "strongest_bragg_peak_of_the_cations": 0.185, "closest_pair_across_without_hydrogen": {"atoms": "Se–Si", "angstrom": 2.58}, "hydrogens_on_no_anion": 0, "quench_ps": 13.8, "structure_from_learned_potential": {"lattice_angstrom": [[11.424, 0.0, 0.0], [-5.712, 9.894, 0.0], [0.0, 0.0, 27.696]], "sites_fractional": [["W", 0.1785, 0.6891, 0.0699], ["Se", 0.8466, 0.3551, 0.0096], ["Se", 0.8441, 0.356, 0.1299], ["W", 0.3458, 0.0224, 0.0697], ["Se", 0.0131, 0.6893, 0.0091], ["Se", 0.0111, 0.6895, 0.1295], ["W", 0.1788, 0.1897, 0.0702], ["Se", 0.8459, 0.8568, 0.0094], ["Se", 0.8472, 0.8572, 0.1285], ["W", 0.3466, 0.5232, 0.0708], ["Se", 0.0118, 0.1904, 0.011], ["Se", 0.0119, 0.1886, 0.1304], ["W", 0.5124, 0.8554, 0.0698], ["Se", 0.1791, 0.5219, 0.0111], ["Se", 0.1792, 0.5232, 0.1307], ["W", 0.5132, 0.357, 0.0695], ["Se", 0.1799, 0.0241, 0.0098], ["Se", 0.1791, 0.0226, 0.1295], ["W", 0.6798, 0.6894, 0.0696], ["Se", 0.3447, 0.3565, 0.0103], ["Se", 0.3471, 0.3561, 0.1302], ["W", 0.8455, 0.0231, 0.0697], ["Se", 0.5122, 0.6883, 0.0101], ["Se", 0.5147, 0.6897, 0.1303], ["W", 0.6789, 0.1888, 0.0695], ["Se", 0.3454, 0.8552, 0.0098], ["Se", 0.3455, 0.8556, 0.1296], ["W", 0.8458, 0.5226, 0.0691], ["Se", 0.5122, 0.1892, 0.0095], ["Se", 0.5127, 0.1903, 0.1292], ["W", 0.0129, 0.8564, 0.0691], ["Se", 0.6793, 0.523, 0.0091], ["Se", 0.6796, 0.5231, 0.1293], ["W", 0.0119, 0.356, 0.0707], ["Se", 0.6788, 0.0219, 0.0096], ["Se", 0.6788, 0.0223, 0.1297], ["O", 0.204, 0.9065, 0.8376], ["Si", 0.3877, 0.7595, 0.5186], ["O", 0.5076, 0.2896, 0.2566], ["O", 0.9238, 0.9444, 0.5714], ["O", 0.6601, 0.4672, 0.3979], ["O", 0.3064, 0.0625, 0.4753], ["O", 0.3184, 0.6085, 0.9013], ["O", 0.569, 0.7826, 0.876], ["O", 0.4477, 0.8218, 0.4668], ["O", 0.1715, 0.2545, 0.7151], ["O", 0.4788, 0.6214, 0.7336], ["O", 0.4904, 0.0851, 0.3084], ["O", 0.7455, 0.7513, 0.4706], ["O", 0.0881, 0.4407, 0.45], ["Si", 0.9266, 0.3031, 0.5631], ["Si", 0.1325, 0.8943, 0.6663], ["O", 0.6463, 0.301, 0.4694], ["O", 0.9022, 0.3913, 0.6041], ["O", 0.8963, 0.1119, 0.3184], ["O", 0.4144, 0.0996, 0.886], ["Si", 0.5749, 0.1397, 0.6174], ["O", 0.2046, 0.0487, 0.6857], ["Si", 0.0475, 0.8085, 0.8521], ["Si", 0.9102, 0.8965, 0.7906], ["Si", 0.9812, 0.6798, 0.4989], ["O", 0.1854, 0.8233, 0.704], ["Si", 0.1246, 0.5053, 0.5032], ["O", 0.8343, 0.355, 0.6961], ["O", 0.5459, 0.5259, 0.2212], ["O", 0.0844, 0.3609, 0.9087], ["O", 0.8903, 0.1563, 0.5857], ["O", 0.068, 0.3822, 0.6662], ["O", 0.8873, 0.1624, 0.7099], ["O", 0.9945, 0.7099, 0.4418], ["Si", 0.412, 0.7321, 0.865], ["Si", 0.7107, 0.6418, 0.5116], ["Si", 0.856, 0.854, 0.6864], ["Si", 0.7081, 0.3639, 0.4158], ["Si", 0.273, 0.0245, 0.4181], ["O", 0.6085, 0.187, 0.5614], ["O", 0.522, 0.4692, 0.3189], ["O", 0.7274, 0.7145, 0.7013], ["O", 0.9715, 0.8318, 0.6617], ["Si", 0.0755, 0.1034, 0.4384], ["O", 0.8019, 0.9735, 0.2357], ["O", 0.446, 0.9916, 0.6184], ["Si", 0.6735, 0.2084, 0.507], ["Si", 0.0929, 0.7429, 0.3954], ["Si", 0.0158, 0.4582, 0.4024], ["O", 0.9837, 0.9941, 0.4796], ["O", 0.5344, 0.6711, 0.641], ["Si", 0.4882, 0.4287, 0.5469], ["Si", 0.5726, 0.9485, 0.4406], ["O", 0.5243, 0.9861, 0.3914], ["Si", 0.2112, 0.1846, 0.6708], ["O", 0.7543, 0.8318, 0.8089], ["O", 0.9246, 0.9401, 0.7348], ["O", 0.6804, 0.696, 0.5623], ["O", 0.2389, 0.8712, 0.4087], ["O", 0.0868, 0.1395, 0.9107], ["O", 0.7623, 0.7346, 0.22], ["Si", 0.4801, 0.4188, 0.2621], ["O", 0.6576, 0.1308, 0.744], ["O", 0.3811, 0.8518, 0.876], ["O", 0.1853, 0.8882, 0.6129], ["Si", 0.6373, 0.5571, 0.3571], ["O", 0.8254, 0.5997, 0.5161], ["Si", 0.1983, 0.6962, 0.6846], ["Si", 0.9029, 0.8, 0.3405], ["Si", 0.2366, 0.4481, 0.9003], ["O", 0.0588, 0.1481, 0.6432], ["Si", 0.4079, 0.7031, 0.7537], ["O", 0.3133, 0.8329, 0.5444], ["O", 0.0507, 0.593, 0.5145], ["O", 0.9618, 0.7906, 0.8025], ["O", 0.3402, 0.2829, 0.6401], ["Si", 0.5699, 0.0031, 0.7789], ["O", 0.8227, 0.9739, 0.8896], ["O", 0.8702, 0.4355, 0.4187], ["O", 0.1685, 0.0809, 0.5479], ["O", 0.2718, 0.1159, 0.2928], ["O", 0.6647, 0.0008, 0.8221], ["Si", 0.0273, 0.9545, 0.5299], ["O", 0.8613, 0.8553, 0.3877], ["O", 0.5442, 0.2387, 0.6511], ["O", 0.5011, 0.7746, 0.5578], ["O", 0.3732, 0.6734, 0.8106], ["O", 0.0693, 0.1327, 0.2521], ["Si", 0.2734, 0.1646, 0.505], ["O", 0.3734, 0.0308, 0.225], ["O", 0.6084, 0.6624, 0.3881], ["Si", 0.7214, 0.7936, 0.4176], ["O", 0.0325, 0.7829, 0.35], ["O", 0.6637, 0.2458, 0.3758], ["O", 0.5086, 0.8649, 0.747], ["Si", 0.958, 0.4337, 0.6584], ["O", 0.0036, 0.3547, 0.3607], ["O", 0.0014, 0.0337, 0.8218], ["O", 0.4037, 0.1308, 0.3887], ["O", 0.6296, 0.067, 0.4808], ["O", 0.4191, 0.5138, 0.5666], ["O", 0.1567, 0.2462, 0.3362], ["Si", 0.4119, 0.1326, 0.271], ["O", 0.0431, 0.8238, 0.5262], ["O", 0.204, 0.2237, 0.4684], ["Si", 0.2047, 0.2116, 0.2853], ["O", 0.3337, 0.3926, 0.8828], ["Si", 0.0383, 0.2433, 0.6898], ["Si", 0.3094, 0.8619, 0.6009], ["O", 0.1061, 0.6121, 0.383], ["O", 0.5481, 0.4652, 0.6857], ["Si", 0.3608, 0.9694, 0.851], ["Si", 0.5063, 0.3551, 0.6432], ["O", 0.0418, 0.5899, 0.671], ["O", 0.6843, 0.91, 0.4251], ["Si", 0.9146, 0.0429, 0.6093], ["O", 0.2658, 0.6493, 0.7253], ["O", 0.6916, 0.1296, 0.6481], ["Si", 0.9204, 0.0289, 0.2748], ["Si", 0.5223, 0.1107, 0.365], ["O", 0.8342, 0.282, 0.517], ["Si", 0.7035, 0.8991, 0.8497], ["O", 0.0797, 0.387, 0.544], ["O", 0.3991, 0.2749, 0.5334], ["Si", 0.9801, 0.0116, 0.8805], ["O", 0.8162, 0.9432, 0.6507], ["Si", 0.5693, 0.6165, 0.6898], ["O", 0.7781, 0.6503, 0.3276], ["Si", 0.0106, 0.2178, 0.3552], ["O", 0.2836, 0.6029, 0.509], ["O", 0.3145, 0.3497, 0.2603], ["O", 0.0009, 0.8829, 0.8924], ["O", 0.2862, 0.7351, 0.635], ["O", 0.4485, 0.0183, 0.8016], ["Si", 0.7603, 0.1911, 0.7], ["O", 0.0221, 0.6659, 0.8729], ["O", 0.9897, 0.1546, 0.4093], ["Si", 0.5339, 0.667, 0.5828], ["O", 0.9344, 0.9038, 0.297], ["O", 0.5761, 0.4275, 0.5932], ["O", 0.1423, 0.0374, 0.4039], ["O", 0.5737, 0.5028, 0.4995], ["H", 0.8158, 0.7272, 0.2453], ["H", 0.7724, 0.8759, 0.2277], ["H", 0.4304, 0.992, 0.2209], ["H", 0.6678, 0.6443, 0.222], ["H", 0.0703, 0.2186, 0.9113], ["H", 0.0013, 0.6489, 0.9069], ["H", 0.4038, 0.0857, 0.9204], ["H", 0.2913, 0.2946, 0.8829]]}, "structure_after_r2scan": {"lattice_angstrom": [[11.424, 0.0, 0.0], [-5.712, 9.894, 0.0], [0.0, 0.0, 27.696]], "sites_fractional": [["W", 0.2141, 0.6924, 0.0657], ["Se", 0.8796, 0.3582, 0.0066], ["Se", 0.8787, 0.3592, 0.1274], ["W", 0.379, 0.0257, 0.0667], ["Se", 0.0461, 0.6912, 0.0056], ["Se", 0.0479, 0.6933, 0.126], ["W", 0.2129, 0.1922, 0.0679], ["Se", 0.879, 0.8596, 0.0062], ["Se", 0.8835, 0.8614, 0.1261], ["W", 0.3832, 0.5252, 0.0679], ["Se", 0.0464, 0.193, 0.0081], ["Se", 0.0451, 0.1919, 0.1283], ["W", 0.5466, 0.8587, 0.0666], ["Se", 0.215, 0.5198, 0.0074], ["Se", 0.2141, 0.5263, 0.1267], ["W", 0.5481, 0.3595, 0.068], ["Se", 0.2138, 0.0284, 0.006], ["Se", 0.2119, 0.0241, 0.1271], ["W", 0.7141, 0.6931, 0.0672], ["Se", 0.3818, 0.357, 0.0083], ["Se", 0.3808, 0.3584, 0.1287], ["W", 0.8795, 0.0262, 0.0669], ["Se", 0.5471, 0.6916, 0.0068], ["Se", 0.5487, 0.6939, 0.1279], ["W", 0.7132, 0.192, 0.0668], ["Se", 0.381, 0.8603, 0.006], ["Se", 0.3792, 0.8581, 0.1264], ["W", 0.8796, 0.5255, 0.0665], ["Se", 0.5467, 0.1933, 0.0069], ["Se", 0.5465, 0.1912, 0.1274], ["W", 0.0476, 0.8599, 0.0655], ["Se", 0.7126, 0.5258, 0.0068], ["Se", 0.7152, 0.5274, 0.1279], ["W", 0.045, 0.3576, 0.0675], ["Se", 0.713, 0.0258, 0.0062], ["Se", 0.7124, 0.0253, 0.1272], ["O", 0.1982, 0.9239, 0.8353], ["Si", 0.3808, 0.7575, 0.5193], ["O", 0.4994, 0.2829, 0.2586], ["O", 0.9154, 0.9417, 0.5714], ["O", 0.6589, 0.4692, 0.4014], ["O", 0.2957, 0.055, 0.4757], ["O", 0.2913, 0.6272, 0.9026], ["O", 0.5529, 0.7838, 0.877], ["O", 0.4404, 0.8191, 0.4675], ["O", 0.1634, 0.2526, 0.7156], ["O", 0.4742, 0.6242, 0.7346], ["O", 0.4816, 0.0792, 0.3096], ["O", 0.7383, 0.7477, 0.472], ["O", 0.0827, 0.4359, 0.451], ["Si", 0.9205, 0.3012, 0.5638], ["Si", 0.1261, 0.8925, 0.6677], ["O", 0.6384, 0.296, 0.4703], ["O", 0.8953, 0.3901, 0.6042], ["O", 0.8876, 0.106, 0.3197], ["O", 0.406, 0.1117, 0.8845], ["Si", 0.5679, 0.1371, 0.618], ["O", 0.197, 0.0459, 0.688], ["Si", 0.0432, 0.825, 0.8517], ["Si", 0.8942, 0.8996, 0.7908], ["Si", 0.972, 0.674, 0.4996], ["O", 0.1785, 0.8197, 0.7046], ["Si", 0.1178, 0.5017, 0.5039], ["O", 0.8272, 0.3539, 0.6962], ["O", 0.545, 0.5266, 0.228], ["O", 0.062, 0.3725, 0.9065], ["O", 0.885, 0.1555, 0.5871], ["O", 0.0598, 0.3782, 0.6661], ["O", 0.8793, 0.1606, 0.7103], ["O", 0.989, 0.7084, 0.443], ["Si", 0.3962, 0.7375, 0.8658], ["Si", 0.7018, 0.6359, 0.5121], ["Si", 0.8463, 0.8503, 0.6862], ["Si", 0.7024, 0.3613, 0.417], ["Si", 0.2653, 0.0205, 0.418], ["O", 0.6007, 0.1844, 0.562], ["O", 0.5093, 0.4533, 0.3241], ["O", 0.7196, 0.7076, 0.6993], ["O", 0.9656, 0.8323, 0.6622], ["Si", 0.067, 0.098, 0.4386], ["O", 0.7932, 0.9696, 0.2369], ["O", 0.4411, 0.9878, 0.6192], ["Si", 0.6665, 0.2045, 0.5078], ["Si", 0.0842, 0.7382, 0.3955], ["Si", 0.009, 0.4528, 0.4034], ["O", 0.9771, 0.9872, 0.4798], ["O", 0.5233, 0.6659, 0.6414], ["Si", 0.4782, 0.4229, 0.5473], ["Si", 0.5667, 0.9458, 0.4415], ["O", 0.5203, 0.9864, 0.3929], ["Si", 0.2027, 0.1806, 0.6722], ["O", 0.7375, 0.8322, 0.8086], ["O", 0.9084, 0.9381, 0.7342], ["O", 0.6712, 0.6891, 0.5632], ["O", 0.231, 0.8674, 0.4079], ["O", 0.0748, 0.162, 0.9045], ["O", 0.75, 0.7373, 0.2171], ["Si", 0.4735, 0.4124, 0.2655], ["O", 0.6488, 0.1299, 0.7432], ["O", 0.3765, 0.8662, 0.8719], ["O", 0.181, 0.8896, 0.6142], ["Si", 0.6273, 0.551, 0.3594], ["O", 0.8155, 0.5921, 0.5162], ["Si", 0.1913, 0.6928, 0.6849], ["Si", 0.8915, 0.7934, 0.3403], ["Si", 0.214, 0.4692, 0.9164], ["O", 0.0503, 0.1427, 0.6442], ["Si", 0.3995, 0.7033, 0.7548], ["O", 0.3071, 0.8317, 0.545], ["O", 0.0426, 0.5881, 0.5153], ["O", 0.9527, 0.7998, 0.8026], ["O", 0.3298, 0.2765, 0.6403], ["Si", 0.5566, 0.0041, 0.7784], ["O", 0.8095, 0.978, 0.8886], ["O", 0.8642, 0.4298, 0.4212], ["O", 0.1605, 0.074, 0.5487], ["O", 0.2641, 0.1101, 0.2953], ["O", 0.6484, 0.9999, 0.822], ["Si", 0.0188, 0.9485, 0.5305], ["O", 0.8532, 0.8492, 0.3887], ["O", 0.5358, 0.2353, 0.6516], ["O", 0.4935, 0.7705, 0.5584], ["O", 0.3628, 0.6755, 0.8111], ["O", 0.0622, 0.1287, 0.254], ["Si", 0.2643, 0.158, 0.5054], ["O", 0.3592, 0.023, 0.2264], ["O", 0.5981, 0.6568, 0.3904], ["Si", 0.7137, 0.7887, 0.4185], ["O", 0.0197, 0.7735, 0.3506], ["O", 0.6572, 0.2453, 0.3764], ["O", 0.495, 0.8653, 0.7462], ["Si", 0.9508, 0.4314, 0.6586], ["O", 0.9955, 0.3491, 0.3619], ["O", 0.9821, 0.0412, 0.8192], ["O", 0.3986, 0.1291, 0.3905], ["O", 0.6234, 0.0621, 0.4827], ["O", 0.4094, 0.5084, 0.567], ["O", 0.1487, 0.2399, 0.3382], ["Si", 0.4023, 0.1256, 0.2716], ["O", 0.031, 0.8155, 0.5286], ["O", 0.1944, 0.2176, 0.4694], ["Si", 0.1974, 0.2061, 0.2869], ["O", 0.3227, 0.4207, 0.9059], ["Si", 0.0299, 0.2402, 0.6904], ["Si", 0.3027, 0.8602, 0.6016], ["O", 0.0984, 0.6073, 0.3847], ["O", 0.5348, 0.4602, 0.6863], ["Si", 0.3543, 0.9839, 0.849], ["Si", 0.4961, 0.3506, 0.6439], ["O", 0.035, 0.5876, 0.6707], ["O", 0.6775, 0.9058, 0.4267], ["Si", 0.9066, 0.0395, 0.6096], ["O", 0.2581, 0.6441, 0.7249], ["O", 0.6865, 0.1291, 0.648], ["Si", 0.912, 0.0243, 0.2752], ["Si", 0.5162, 0.1092, 0.3655], ["O", 0.8273, 0.2779, 0.5179], ["Si", 0.6877, 0.899, 0.8505], ["O", 0.0739, 0.3845, 0.545], ["O", 0.39, 0.2688, 0.5339], ["Si", 0.9697, 0.0268, 0.8786], ["O", 0.8057, 0.9385, 0.6501], ["Si", 0.5596, 0.6131, 0.6905], ["O", 0.765, 0.6445, 0.3288], ["Si", 0.002, 0.2115, 0.3559], ["O", 0.2765, 0.6009, 0.5099], ["O", 0.3081, 0.3447, 0.2628], ["O", 0.9985, 0.9031, 0.8905], ["O", 0.2779, 0.7321, 0.635], ["O", 0.4387, 0.0284, 0.7983], ["Si", 0.753, 0.1901, 0.7002], ["O", 0.0185, 0.6819, 0.8709], ["O", 0.9796, 0.1489, 0.4105], ["Si", 0.5248, 0.6614, 0.5833], ["O", 0.9271, 0.8998, 0.2979], ["O", 0.566, 0.4227, 0.5938], ["O", 0.1351, 0.0341, 0.4038], ["O", 0.564, 0.4978, 0.5001], ["H", 0.8227, 0.7293, 0.2309], ["H", 0.7642, 0.8709, 0.2278], ["H", 0.4167, 0.9872, 0.2178], ["H", 0.6596, 0.643, 0.2234], ["H", 0.0568, 0.2433, 0.9047], ["H", 0.0215, 0.665, 0.9048], ["H", 0.4498, 0.1174, 0.9148], ["H", 0.2825, 0.3235, 0.9046]]}, "definitions": "The barrier for holes is the channel's valence edge less the insulator's, and that for electrons is the insulator's conduction edge less the channel's. By our own rule, the glass's valence edge passes over one filled level for every 20 anions, which in oxides usually puts it 0.2 to 0.7 eV under the highest, and with nitrogen can put it further. Its conduction edge passes over up to as many empty levels that are spread over fewer than ten atoms.", "run_times": ["r²SCAN and HSE06 on the channel in our DFT code, 2 runs (3 to 12 atoms): 24 to 45 s each on 16 vCPUs (AMD EPYC, Intel Xeon).", "melt, quench and vibrations of the glass with PET-MAD, 6 runs (117 atoms): 2,438 to 2,602 s each on 4 vCPUs (AMD EPYC).", "r²SCAN relaxation of the glass in our DFT code, 6 runs (117 atoms): 114 to 294 s each on 16 vCPUs (AMD EPYC, Intel Xeon).", "levels of the glass in our DFT code, once with HSE06 and twice with dielectric-dependent PBE0, 6 runs (117 atoms): 205 to 374 s each on 16 vCPUs (AMD EPYC, Intel Xeon).", "melt and quench of the film with PET-MAD, 16 runs (150 atoms): 1,723 to 2,804 s each on 4 vCPUs (AMD EPYC).", "relaxation of the sheet on the film with PET-MAD and D3, 16 runs (186 atoms): 330 to 785 s each on 4 vCPUs (AMD EPYC).", "r²SCAN+rVV10 relaxation of the stack in our DFT code, 16 runs (186 atoms): 70 to 357 s each on 16 vCPUs (AMD EPYC, Intel Xeon)."]}